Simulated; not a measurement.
{"series": "Monolayers with Tl as an adatom", "what_changes": "the host", "about": "These values are gathered from the members' own records, and the series may have further members that aren't given here. A pair of members is compared in the methods that have both. The methods disagree on it if two put it in opposite orders, each by more than any stated margin, and it's otherwise too close to tell if one is within that margin. Signs are counted likewise. A percentage is null where the mean size is within the margin. Agreement between methods doesn't show that they're right.", "quantities": [{"quantity": "the neutral defect's formation energy, with every element from its own phase, in eV", "methods_and_checks": ["Plane-wave DFT, of single defects or pairs in free-standing monolayers, in cells of 72 to 252 sites at Γ, with no spin–orbit coupling. Each charge's lowest shape and spin was searched for, and charged cells are corrected to a lone defect. HSE06, r²SCAN+rVV10 and rev-vdW-DF2 are relaxed on their own lattices. The screened hybrid, whose exact exchange follows the sheet's screening, is a single point on HSE06's structure. X_Y is X on a site of Y, v a vacancy, ad an adatom and i an interstitial. The levels missed their lab check, by about 15% of the gap against 12 that were measured on substrates, and ordered those no better than chance. HSE06's type of doping was right in 24 of 26 cases. No formation energy was checked against a measurement."], "members": [{"member": "Tl_ad in MoS₂", "note": "The defect overlaps its images, so this value depends on the cell's size. In r²SCAN+rVV10 it moves by +0.18 eV from Γ to the zone's boundary. In r²SCAN+rVV10 and rev-vdW-DF2 a carrier spreads over the cell, unlike in HSE06.", "HSE06": 0.86, "r²SCAN+rVV10": 0.82, "rev-vdW-DF2": 0.81}, {"member": "Tl_ad in WS₂", "note": "A carrier spreads over the cell, so this value depends on the cell's size. In r²SCAN+rVV10 it moves by +0.18 eV from Γ to the zone's boundary.", "HSE06": 1.31, "r²SCAN+rVV10": 1.26, "rev-vdW-DF2": 1.13}, {"member": "Tl_ad in WSe₂", "HSE06": 1.4, "r²SCAN+rVV10": 1.4, "rev-vdW-DF2": 1.22}, {"member": "Tl_ad in MoSe₂", "HSE06": 1.03, "r²SCAN+rVV10": 1.04, "rev-vdW-DF2": 1.02}, {"member": "Tl_ad in MoTe₂", "HSE06": 0.82, "r²SCAN+rVV10": 0.98, "rev-vdW-DF2": 0.95}, {"member": "Tl_ad in h-BN", "note": "At the charge 0, r²SCAN+rVV10 has another shape or spin than HSE06, and rev-vdW-DF2 starts from that.", "HSE06": 1.9, "r²SCAN+rVV10": 2.01, "rev-vdW-DF2": 1.9}], "agreement": {"margin": 0.1, "all methods": {"on_each_member's_sign": {"agree": 6, "disagree": 0}, "on_each_pair's_order": {"agree": 12, "disagree": 0, "too_close_to_tell": 3}}, "r²SCAN+rVV10 against HSE06": {"on_each_member's_sign": {"agree": 6, "disagree": 0}, "on_each_pair's_order": {"agree": 12, "disagree": 0, "too_close_to_tell": 3}, "mean_difference": 0.0317, "mean_absolute_difference_as_percent_of_the_mean_size": 5.1, "mean_absolute_difference_in_changes_between_members_as_percent_of_their_mean_size": 20.7}, "rev-vdW-DF2 against HSE06": {"on_each_member's_sign": {"agree": 6, "disagree": 0}, "on_each_pair's_order": {"agree": 12, "disagree": 0, "too_close_to_tell": 3}, "mean_difference": -0.0483, "mean_absolute_difference_as_percent_of_the_mean_size": 7.5, "mean_absolute_difference_in_changes_between_members_as_percent_of_their_mean_size": 29.2}}}, {"quantity": "the (+1/0) level, in eV above the middle of each method's own gap", "methods_and_checks": ["Plane-wave DFT, of single defects or pairs in free-standing monolayers, in cells of 72 to 252 sites at Γ, with no spin–orbit coupling. Each charge's lowest shape and spin was searched for, and charged cells are corrected to a lone defect. HSE06, r²SCAN+rVV10 and rev-vdW-DF2 are relaxed on their own lattices. The screened hybrid, whose exact exchange follows the sheet's screening, is a single point on HSE06's structure. X_Y is X on a site of Y, v a vacancy, ad an adatom and i an interstitial. The levels missed their lab check, by about 15% of the gap against 12 that were measured on substrates, and ordered those no better than chance. HSE06's type of doping was right in 24 of 26 cases. No formation energy was checked against a measurement."], "members": [{"member": "Tl_ad in MoS₂", "note": "HSE06's gap is 2.22 eV. The defect overlaps its images, so this value depends on the cell's size. In r²SCAN+rVV10 it moves by +0.18 eV from Γ to the zone's boundary. In the screened hybrid, r²SCAN+rVV10, rev-vdW-DF2 and r²SCAN+rVV10 with spin–orbit coupling a carrier spreads over the cell, unlike in HSE06.", "HSE06": 0.62, "screened hybrid": 0.62, "r²SCAN+rVV10": 0.48, "rev-vdW-DF2": 0.47}, {"member": "Tl_ad in WS₂", "note": "HSE06's gap is 2.36 eV. A carrier spreads over the cell, so this is a shallow, band-like level whose depth is mostly set by the cell's size, above all in the screened hybrid. In r²SCAN+rVV10 it moves by +0.18 eV from Γ to the zone's boundary.", "HSE06": 0.69, "screened hybrid": 0.67, "r²SCAN+rVV10": 0.57, "rev-vdW-DF2": 0.45}, {"member": "Tl_ad in WSe₂", "note": "HSE06's gap is 2.08 eV.", "HSE06": 0.47, "screened hybrid": 0.45, "r²SCAN+rVV10": 0.41, "rev-vdW-DF2": 0.25}, {"member": "Tl_ad in MoSe₂", "note": "HSE06's gap is 1.98 eV.", "HSE06": 0.44, "screened hybrid": 0.46, "r²SCAN+rVV10": 0.39, "rev-vdW-DF2": 0.35}, {"member": "Tl_ad in MoTe₂", "note": "HSE06's gap is 1.57 eV.", "HSE06": 0.15, "screened hybrid": 0.25, "r²SCAN+rVV10": 0.23, "rev-vdW-DF2": 0.24}, {"member": "Tl_ad in h-BN", "note": "HSE06's gap is 5.67 eV. At the charge 0, r²SCAN+rVV10 has another shape or spin than HSE06, and rev-vdW-DF2 starts from that.", "HSE06": -0.35, "screened hybrid": -0.2, "r²SCAN+rVV10": -0.62, "rev-vdW-DF2": -0.38}], "agreement": {"margin": 0.1, "all methods": {"on_each_member's_sign": {"agree": 6, "disagree": 0}, "on_each_pair's_order": {"agree": 9, "disagree": 0, "too_close_to_tell": 6}}, "screened hybrid against HSE06": {"on_each_member's_sign": {"agree": 6, "disagree": 0}, "on_each_pair's_order": {"agree": 13, "disagree": 0, "too_close_to_tell": 2}, "mean_difference": 0.0383, "mean_absolute_difference_as_percent_of_the_mean_size": 11.4, "mean_absolute_difference_in_changes_between_members_as_percent_of_their_mean_size": 18.5}, "r²SCAN+rVV10 against HSE06": {"on_each_member's_sign": {"agree": 6, "disagree": 0}, "on_each_pair's_order": {"agree": 11, "disagree": 0, "too_close_to_tell": 4}, "mean_difference": -0.0933, "mean_absolute_difference_as_percent_of_the_mean_size": 26.5, "mean_absolute_difference_in_changes_between_members_as_percent_of_their_mean_size": 31.3}, "rev-vdW-DF2 against HSE06": {"on_each_member's_sign": {"agree": 6, "disagree": 0}, "on_each_pair's_order": {"agree": 11, "disagree": 0, "too_close_to_tell": 4}, "mean_difference": -0.107, "mean_absolute_difference_as_percent_of_the_mean_size": 30.1, "mean_absolute_difference_in_changes_between_members_as_percent_of_their_mean_size": 34.3}}}, {"quantity": "the (0/-1) level, in eV above the middle of each method's own gap", "methods_and_checks": ["Plane-wave DFT, of single defects or pairs in free-standing monolayers, in cells of 72 to 252 sites at Γ, with no spin–orbit coupling. Each charge's lowest shape and spin was searched for, and charged cells are corrected to a lone defect. HSE06, r²SCAN+rVV10 and rev-vdW-DF2 are relaxed on their own lattices. The screened hybrid, whose exact exchange follows the sheet's screening, is a single point on HSE06's structure. X_Y is X on a site of Y, v a vacancy, ad an adatom and i an interstitial. The levels missed their lab check, by about 15% of the gap against 12 that were measured on substrates, and ordered those no better than chance. HSE06's type of doping was right in 24 of 26 cases. No formation energy was checked against a measurement."], "members": [{"member": "Tl_ad in MoS₂", "note": "No such level was found in or near the gap."}, {"member": "Tl_ad in WS₂", "note": "HSE06's gap is 2.36 eV. A carrier spreads over the cell at one of the two charges, so this value depends on the cell's size. In r²SCAN+rVV10 it moves by +0.13 eV from Γ to the zone's boundary. At the charge -1 the carrier is lower when spread over the cell in HSE06, where a higher state that holds it is counted.", "HSE06": 1.64, "screened hybrid": 1.59, "r²SCAN+rVV10": 1.44, "rev-vdW-DF2": 1.3}, {"member": "Tl_ad in WSe₂", "note": "HSE06's gap is 2.08 eV.", "HSE06": 1.23, "screened hybrid": 1.21, "r²SCAN+rVV10": 1.16, "rev-vdW-DF2": 1.05}, {"member": "Tl_ad in MoSe₂", "note": "HSE06's gap is 1.98 eV. In HSE06 and the screened hybrid the perfect sheet's own level for trapped electrons is deeper than this one or within 0.2 eV of it, so in this step the defect holds them little better, if at all.", "HSE06": 1.13, "screened hybrid": 1.18, "rev-vdW-DF2": 1.04}, {"member": "Tl_ad in MoTe₂", "note": "HSE06's gap is 1.57 eV. In HSE06 and the screened hybrid the perfect sheet's own level for trapped electrons is deeper than this one or within 0.2 eV of it, so in this step the defect holds them little better, if at all. At the charge -1 the carrier is lower when spread over the cell in r²SCAN+rVV10, where a higher state that holds it is counted.", "HSE06": 0.78, "screened hybrid": 0.86, "r²SCAN+rVV10": 0.94, "rev-vdW-DF2": 0.82}, {"member": "Tl_ad in h-BN", "note": "HSE06's gap is 5.67 eV. In HSE06, the screened hybrid, r²SCAN+rVV10 and r²SCAN+rVV10 with spin–orbit coupling electrons reach far into the cell's vacuum, so that state may not be bound. At the charge 0, r²SCAN+rVV10 has another shape or spin than HSE06, and rev-vdW-DF2 starts from that.", "HSE06": 2.87, "screened hybrid": 3.06, "r²SCAN+rVV10": 2.4}], "agreement": {"margin": 0.1, "all methods": {"on_each_member's_sign": {"agree": 5, "disagree": 0}, "on_each_pair's_order": {"agree": 9, "disagree": 0, "too_close_to_tell": 1}}, "screened hybrid against HSE06": {"on_each_member's_sign": {"agree": 5, "disagree": 0}, "on_each_pair's_order": {"agree": 9, "disagree": 0, "too_close_to_tell": 1}, "mean_difference": 0.05, "mean_absolute_difference_as_percent_of_the_mean_size": 5.1, "mean_absolute_difference_in_changes_between_members_as_percent_of_their_mean_size": 12.4}, "r²SCAN+rVV10 against HSE06": {"on_each_member's_sign": {"agree": 4, "disagree": 0}, "on_each_pair's_order": {"agree": 6, "disagree": 0}, "mean_difference": -0.145, "mean_absolute_difference_as_percent_of_the_mean_size": 13.8, "mean_absolute_difference_in_changes_between_members_as_percent_of_their_mean_size": 30.2}, "rev-vdW-DF2 against HSE06": {"on_each_member's_sign": {"agree": 4, "disagree": 0}, "on_each_pair's_order": {"agree": 5, "disagree": 0, "too_close_to_tell": 1}, "mean_difference": -0.142, "mean_absolute_difference_as_percent_of_the_mean_size": 13.6, "mean_absolute_difference_in_changes_between_members_as_percent_of_their_mean_size": 45.9}}}]}